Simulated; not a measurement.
{"formula": "AuInSnS3", "space_group": "Cmcm", "property": "relaxed structure and formation energy", "method": {"name": "r²SCAN", "program": "dft", "known_error": "On compounds other than oxides and halides in our tests, it missed measured formation enthalpies by 0.06 eV per atom and volumes by 1.6% on average. Its competing phases and elements may have used one too. Put on one zero, their energies agreed within 0.13 meV per atom in nine of ten, but about one magnetic run in fifty ended in another state."}, "notes": ["A learned potential took the relaxation's first steps, and DFT finished it. No distortion of lower symmetry was looked for, except any that an order of spins or orbitals brings, so the crystal may be unstable against one.", "The values with spin–orbit coupling rest on a further run, with no atom moved. All the others leave it out.", "The hull is built from a list of measured and predicted phases of these elements, in the same method. Most of those were relaxed by a learned potential and then loosely by DFT, which in a few left the potential's cell as it was.", "In our tests the cohesive energies of 22 transition metals missed by 0.4 eV per atom on average, and a compound carries its elements' errors in proportion.", "A label such as S1 counts that element's sites, in the structure's order.", "Our list of phases has no other structure of this formula, so none was compared."], "values": {"formation_energy_eV_per_atom": -0.501, "energy_above_hull_meV_per_atom": 23, "cohesive_energy_eV_per_atom": 3.49, "band_gap_eV": 0.96, "gap_is_direct": false, "least_direct_gap_eV": 1.04, "density_g_per_cm3": 6.29, "volume_Å3_per_atom": 23.19, "magnetic_order": "none", "formation_energy_with_spin_orbit_eV_per_atom": -0.493, "band_gap_with_spin_orbit_eV": 0.91, "least_direct_gap_with_spin_orbit_eV": 1.01, "dimensions_of_bonding": 3, "is_polar": false, "nearest_neighbours_Å": {"Au–S": 2.34, "In–S": 2.63, "Sn–S": 2.66}, "neighbours": {"Au": "2 S at 2.34 Å (158° apart) and 2 Sn at 2.97 Å", "In": "6 S (4 at 2.63 and 2 at 2.67 Å) [InS₆ octahedron, angles 84 to 96°]", "Sn": "4 S (2 at 2.66 and 2 at 2.92 Å) and 2 Au at 2.97 Å [SnS₄, all to one side, with angles of 79, 92 and 147°]", "S1": "2 Sn at 2.66 Å and 2 In at 2.67 Å", "S2": "1 Au at 2.34 Å, 2 In at 2.63 Å and 1 Sn at 2.92 Å"}, "shortest_distances_of_other_pairs_Å": {"Au–Au": 3.84, "In–In": 3.84, "Sn–Sn": 3.84, "Au–In": 3.89}, "lowest_mixture_of_other_formulas": [{"formula": "In2S3", "space_group": "I4_1/amd", "share_of_atoms": 0.417, "formation_energy_eV_per_atom": -0.767, "structure_is_from": "the Materials Project"}, {"formula": "Sn2S3", "space_group": "Pnma", "share_of_atoms": 0.417, "formation_energy_eV_per_atom": -0.491, "structure_is_from": "the Materials Project"}, {"formula": "Au", "share_of_atoms": 0.167}], "energy_above_that_mixture_meV_per_atom": 23}, "structure": {"cell": {"a": 3.842, "b": 14.207, "c": 10.196}, "sites": [["Au", "4c", 0, 0.3435, 0.25], ["In", "4a", 0, 0, 0], ["Sn", "4c", 0, 0.6844, 0.25], ["S", "4c", 0, 0.0548, 0.25], ["S", "8f", 0, 0.3747, 0.0248]], "relaxed_in": "r²SCAN", "before_relaxation": {"source": "a calculated one from the Open Quantum Materials Database", "space_group": "Cmcm", "cell": {"a": 3.879, "b": 14.42, "c": 10.238}, "sites": [["Au", "4c", 0, 0.3438, 0.25], ["In", "4a", 0, 0, 0], ["Sn", "4c", 0, 0.684, 0.25], ["S", "4c", 0, 0.0558, 0.25], ["S", "8f", 0, 0.3758, 0.0246]]}}, "notes_on_the_results": {"notes": ["Through its 6 S, In shares edges with 2 In and 4 Sn, and corners with 2 In (In–S–In 146°). Through its 4 S, Sn shares edges with 4 In, and corners with 2 Sn (Sn–S–Sn 92°). That count leaves out Au.", "The formation energy is relative to fcc Au, tetragonal In, grey Sn and orthorhombic S₈.", "No moments survive from a start with parallel spins.", "The band gap is indirect, from a point near k = (0, 0, 0.33) to Γ. At their nearest, the two edges' k-points lie 0.21 Å⁻¹ apart. The least direct gap lies at Γ. Here k is in the reciprocal axes of the conventional cell.", "At its size, the gap in r²SCAN is typically 20 to 40% too narrow, by our tests, and can be under half the real one."]}, "run_times": {"relaxation_and_ground_state": ["The learned potential PET-MAD, first guess at the structure, which DFT may not use (12 atoms): 10 s on 4 vCPUs (Intel Xeon).", "r²SCAN single point, 3 runs (12 atoms): from 13 s (81 k-points) to 18 s (48 k-points, spin-polarised) on 4 vCPUs (AMD EPYC), summing to 46 s.", "r²SCAN relaxation (12 atoms, 48 k-points, 6 steps): 27 s on 4 vCPUs (AMD EPYC).", "r²SCAN single point with band energies (12 atoms, 96 k-points, bands at 100 k-points): 13 s on 16 vCPUs (AMD EPYC).", "r²SCAN single point with band energies (12 atoms, 96 k-points, bands at 17 k-points): 16 s on 4 vCPUs (AMD EPYC).", "r²SCAN+SOC single point with band energies (12 atoms, 81 k-points, bands at 11 k-points): 26 s on 16 vCPUs (Intel Xeon).", "Together these used 17 vCPU-minutes."]}}